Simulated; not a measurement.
{"formula": "ThSiSe", "space_group": "I4/mmm", "property": "Bader charges", "method": {"name": "r²SCAN, with Bader's analysis of the density", "program": "our DFT code", "known_error": "In our tests on over 100 crystals, our DFT code's and VASP's mean charges of an element differed by 0.01 e in the median, and by about 0.3 e at most, in perchlorates, where our DFT code's match a calculation with all the electrons."}, "notes": ["A Bader charge is not an oxidation state: in a salt it's usually smaller, and in an alloy it also counts how the atoms share the space.", "Our own script averages the atoms' charges, and gives any maximum of the density on a bond between two like atoms of a non-metal or metalloid to those atoms.", "Electrons between the atoms, as in an electride, count as an atom's unless the density has a maximum there.", "The values leave out spin–orbit coupling.", "The remaining notes are on the crystal's structure and ground state.", "A real form can lie above another if it is made at high pressure or temperature. DFT can also misrank two forms, as r²SCAN puts rutile above anatase, and hcp Co above bcc."], "caution": "The crystal's structure or ground state is in some doubt; see the notes after the results.", "structure": {"cell": {"a": 4.002, "c": 17.745}, "sites": [["Th", "4e", 0, 0, 0.1302], ["Si", "4c", 0, 0.5, 0], ["Se", "4e", 0, 0, 0.3113]], "relaxed_in": "r²SCAN", "starting_structure": "a calculated one from the Materials Project"}, "values": {"mean_charges_e": {"Th": 1.94, "Si": -0.75, "Se": -1.18}, "mean_basin_volumes_Å3": {"Th": 21.4, "Si": 22.4, "Se": 27.3}}, "ground_state": {"method": "r²SCAN", "program": "our DFT code", "energy_above_hull_meV_per_atom": 18, "magnetic_order": "none"}, "notes_on_the_results": {"notes": ["The remaining notes are on the crystal's structure and ground state.", "The crystal lies 18 meV per atom above another structure of this formula, one from our own calculations in space group Imm2."]}, "run_times": {"this_property": ["Our DFT code, r²SCAN single point with Bader charges (6 atoms, 576 k-points): 11 s on 4 vCPUs (AMD EPYC)."]}}